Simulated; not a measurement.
{"material": "amorphous Hf₀.₈Al₀.₂O₁.₉ on SiGe₃", "family": "amorphous insulators on silicon, germanium and other cubic channels", "design": {"channel": "SiGe3", "host": "Hf", "guest": "Al", "share": 0.2, "nitrogen": 0}, "what": "one periodic stack of amorphous Hf₀.₈Al₀.₂O₁.₉ and SiGe₃(001), with two interfaces", "formula": "Al8Hf32Ge64O92Si24", "method": "A stack is periodic, with two abrupt interfaces on SiGe₃(001), and has no native oxide, interlayer, hydrogen or fixed charge. The insulator has just enough extra anions to take the electrons of the faces' cut bonds. The channel is an unstrained, ordered cell of eight atoms, and not a random alloy. The insulator was melted and quenched between the faces by the learned potential PET-MAD, with every mass set to 25 u, under restraints that keep the channel whole, its back bonds free of anions, the anions apart and the film unpolarised. Then r²SCAN relaxed it for up to about eight steps at one k-point, with the channel's inner planes held, and lined up the two sides by the potentials at their atoms. The insulator's edges are medians over 6 cells of the glass alone, which PET-MAD quenched and r²SCAN relaxed. They are from PBE0 with 1/ε∞ of exact exchange, in one snapshot of PET-MAD's zero-point and 300 K vibrations. The channel's edges are HSE06's at r²SCAN's lattice, with the valence edge raised as spin–orbit coupling raises r²SCAN's. The code is our DFT code, but for the channel's lattice and spin–orbit shift and the glass's ε∞, which are VASP's.", "check_against_measurements": {"summary": "This method failed its check, against internal photoemission from one group on 12 channels and photoemission from seven groups on silicon. Between channels, a change in the insulator's conduction edge over the channel's valence edge was 0.68 eV off (root mean square), where 0.5 was allowed and predicting no change gives 0.70. A change of insulator was 0.69 eV off for electrons, against 0.64, and 0.87 for holes, against 0.92. Without silica, both were about twice as far off as predicting no change. Against internal photoemission, the conduction edges of insulators other than silica lay 0.5 eV too low on silicon, on average, and 0.5 eV too high on germanium. Barriers for holes were 0.7 eV too high on average, and Al₂O₃'s and HfO₂'s on silicon 0.9 to 2.3 eV too high. Nine of the alloy channels weren't compared, SiGe among them. The channel's gap, which the barrier for electrons subtracts, is unchecked, as are the density, the permittivity and the bonds.", "properties": {}}, "caveats": ["The potential feels no long-range field, and it sets where the ions near the interface end up, and so the interface's dipole. Melting eight pairs again in r²SCAN moved their mean barriers by up to 0.7 eV, and the standard errors leave that out.", "A stack has a gap if r²SCAN gives it over 0.3 eV at its one k-point. The others are averaged in, and the mean is unsound if they are the majority.", "By our own rule, a cell is partly crystallised if its cations' strongest Bragg peak is over half a perfect crystal's. Glassy ones have 0.15 to 0.4 of it, and some lie between.", "The hybrid's gaps of these glasses can miss those of real films by about 2 eV either way. Silica's is 9.9 eV against a measured 8.9 (Afanas'ev and Stesmans, 2000)."], "this_stack": {"electron_barrier_ev": 2.179, "hole_barrier_ev": 3.393, "r2scan_gap_at_one_k_point_ev": 1.198}, "mean_of_all_stacks": {"electron_barrier_ev": 2.418, "hole_barrier_ev": 3.154, "percent_with_a_gap": 100.0}, "partly_crystallised": false, "strongest_bragg_peak_of_the_cations": 0.217, "mean_atom_of_the_channel_faces": {"bonds_to_insulator_anions": 2.062, "bonds_to_insulator_cations": 0.0, "bonds_along_the_face": 0.0, "share_with_under_four_bonds": 0.0}, "largest_force_left_ev_angstrom": 0.115, "quench_ps": 13.8, "structure_from_learned_potential": {"lattice_angstrom": [[11.229, 0.0, 0.0], [0.0, 11.229, 0.0], [0.0, 0.0, 29.695]], "sites_fractional": [["Ge", 0.0332, 0.0031, 0.4763], ["Ge", 0.2336, 0.231, 0.4697], ["Ge", 0.0166, 0.5122, 0.4653], ["Ge", 0.2335, 0.7314, 0.4671], ["Ge", 0.5158, 0.0164, 0.4748], ["Ge", 0.7418, 0.2165, 0.4824], ["Ge", 0.5378, 0.5268, 0.4793], ["Ge", 0.7411, 0.7508, 0.4665], ["Ge", 0.3804, 0.1254, 0.4251], ["Ge", 0.384, 0.6139, 0.4273], ["Ge", 0.8783, 0.1123, 0.4303], ["Ge", 0.8783, 0.6311, 0.422], ["Si", 0.1315, 0.3738, 0.422], ["Si", 0.1333, 0.8793, 0.422], ["Si", 0.6399, 0.3731, 0.4332], ["Si", 0.6234, 0.8848, 0.4232], ["Si", 0.2564, 0.0025, 0.3779], ["Si", 0.2536, 0.4988, 0.3784], ["Si", 0.7519, 0.0008, 0.379], ["Si", 0.751, 0.4973, 0.3807], ["Ge", 0.9969, 0.2478, 0.3803], ["Ge", 0.0047, 0.7565, 0.3771], ["Ge", 0.5074, 0.2584, 0.3816], ["Ge", 0.4997, 0.7524, 0.3795], ["Ge", 0.1264, 0.1236, 0.3309], ["Ge", 0.3736, 0.3764, 0.3309], ["Ge", 0.1264, 0.6236, 0.3309], ["Ge", 0.3736, 0.8764, 0.3309], ["Ge", 0.6264, 0.1236, 0.3309], ["Ge", 0.8736, 0.3764, 0.3309], ["Ge", 0.6264, 0.6236, 0.3309], ["Ge", 0.8736, 0.8764, 0.3309], ["Ge", 0.0014, 0.9986, 0.2826], ["Ge", 0.2486, 0.2514, 0.2826], ["Ge", 0.0014, 0.4986, 0.2826], ["Ge", 0.2486, 0.7514, 0.2826], ["Ge", 0.5014, 0.9986, 0.2826], ["Ge", 0.7486, 0.2514, 0.2826], ["Ge", 0.5014, 0.4986, 0.2826], ["Ge", 0.7486, 0.7514, 0.2826], ["Ge", 0.3736, 0.1236, 0.2353], ["Ge", 0.3736, 0.6236, 0.2353], ["Ge", 0.8736, 0.1236, 0.2353], ["Ge", 0.8736, 0.6236, 0.2353], ["Si", 0.1264, 0.3764, 0.2353], ["Si", 0.1264, 0.8764, 0.2353], ["Si", 0.6264, 0.3764, 0.2353], ["Si", 0.6264, 0.8764, 0.2353], ["Si", 0.2486, 0.9986, 0.1891], ["Si", 0.2486, 0.4986, 0.1891], ["Si", 0.7486, 0.9986, 0.1891], ["Si", 0.7486, 0.4986, 0.1891], ["Ge", 0.0014, 0.2514, 0.1891], ["Ge", 0.0014, 0.7514, 0.1891], ["Ge", 0.5014, 0.2514, 0.1891], ["Ge", 0.5014, 0.7514, 0.1891], ["Ge", 0.1264, 0.1236, 0.1418], ["Ge", 0.3736, 0.3764, 0.1418], ["Ge", 0.1264, 0.6236, 0.1418], ["Ge", 0.3736, 0.8764, 0.1418], ["Ge", 0.6264, 0.1236, 0.1418], ["Ge", 0.8736, 0.3764, 0.1418], ["Ge", 0.6264, 0.6236, 0.1418], ["Ge", 0.8736, 0.8764, 0.1418], ["Ge", 0.0026, 0.9999, 0.0927], ["Ge", 0.2424, 0.2566, 0.093], ["Ge", 0.9969, 0.5095, 0.0911], ["Ge", 0.2474, 0.748, 0.0934], ["Ge", 0.5056, 0.9985, 0.0928], ["Ge", 0.7433, 0.256, 0.0913], ["Ge", 0.5082, 0.4994, 0.0922], ["Ge", 0.7492, 0.7515, 0.09], ["Ge", 0.3732, 0.126, 0.0512], ["Ge", 0.3784, 0.6247, 0.0469], ["Ge", 0.8693, 0.1238, 0.0467], ["Ge", 0.8566, 0.6136, 0.0391], ["Si", 0.13, 0.3922, 0.0442], ["Si", 0.1278, 0.8728, 0.046], ["Si", 0.6293, 0.3858, 0.0392], ["Si", 0.6331, 0.8877, 0.0411], ["Si", 0.2627, 0.9929, 0.0071], ["Si", 0.2894, 0.4795, 0.999], ["Si", 0.777, 0.9924, 0.9931], ["Si", 0.7387, 0.455, 0.9709], ["Ge", 0.9766, 0.2783, 0.0045], ["Ge", 0.9786, 0.7718, 0.9969], ["Ge", 0.478, 0.2591, 0.0006], ["Ge", 0.4809, 0.7743, 0.9981], ["O", 0.3058, 0.2277, 0.7971], ["O", 0.647, 0.0412, 0.7348], ["O", 0.5785, 0.7162, 0.8485], ["Hf", 0.9993, 0.5738, 0.637], ["O", 0.1645, 0.4462, 0.8308], ["Hf", 0.6492, 0.1945, 0.9113], ["O", 0.3534, 0.9353, 0.6456], ["O", 0.4185, 0.4889, 0.8556], ["O", 0.1442, 0.4805, 0.6574], ["O", 0.6592, 0.3609, 0.9425], ["Hf", 0.1621, 0.6514, 0.5635], ["O", 0.4346, 0.9506, 0.518], ["O", 0.4881, 0.7848, 0.5887], ["O", 0.0285, 0.5464, 0.7373], ["O", 0.0035, 0.2226, 0.9492], ["O", 0.497, 0.5202, 0.5359], ["O", 0.2413, 0.2588, 0.8774], ["Hf", 0.2522, 0.4417, 0.8969], ["O", 0.414, 0.6514, 0.6655], ["Hf", 0.7166, 0.7127, 0.669], ["Hf", 0.9307, 0.3596, 0.5639], ["O", 0.2565, 0.6136, 0.736], ["Hf", 0.3843, 0.1432, 0.8487], ["Hf", 0.7287, 0.1322, 0.6033], ["O", 0.8262, 0.8387, 0.7053], ["O", 0.6645, 0.4974, 0.8134], ["O", 0.3138, 0.8109, 0.8959], ["O", 0.2226, 0.8957, 0.7273], ["Al", 0.577, 0.8996, 0.731], ["Hf", 0.3482, 0.1177, 0.6453], ["O", 0.7406, 0.7975, 0.6082], ["O", 0.8535, 0.6545, 0.7823], ["O", 0.2737, 0.0667, 0.5813], ["O", 0.8721, 0.6334, 0.6798], ["O", 0.6425, 0.3942, 0.691], ["Hf", 0.489, 0.5069, 0.6983], ["O", 0.0159, 0.7311, 0.9371], ["O", 0.1007, 0.1003, 0.7912], ["O", 0.2951, 0.0512, 0.8965], ["O", 0.7607, 0.1376, 0.6722], ["O", 0.369, 0.7231, 0.815], ["Hf", 0.618, 0.2154, 0.7122], ["O", 0.2487, 0.6131, 0.8735], ["O", 0.3587, 0.3583, 0.9815], ["O", 0.623, 0.1172, 0.4985], ["O", 0.7337, 0.0778, 0.9527], ["O", 0.1237, 0.6209, 0.4927], ["Hf", 0.4698, 0.5931, 0.5952], ["Hf", 0.1293, 0.1292, 0.9127], ["O", 0.7577, 0.8269, 0.8857], ["O", 0.0955, 0.4312, 0.9221], ["Hf", 0.9804, 0.532, 0.8037], ["O", 0.3262, 0.4066, 0.6965], ["O", 0.6872, 0.2709, 0.7791], ["Hf", 0.2881, 0.5707, 0.8006], ["O", 0.4255, 0.0046, 0.8089], ["O", 0.8569, 0.0162, 0.5913], ["O", 0.8688, 0.8851, 0.979], ["Hf", 0.1429, 0.7583, 0.8696], ["O", 0.5934, 0.0233, 0.5973], ["O", 0.2734, 0.2714, 0.6171], ["Hf", 0.5385, 0.3822, 0.8071], ["Al", 0.3822, 0.9365, 0.9187], ["O", 0.5244, 0.2493, 0.8574], ["Hf", 0.6416, 0.9144, 0.8508], ["O", 0.1127, 0.6587, 0.8099], ["O", 0.9672, 0.7926, 0.8529], ["O", 0.7655, 0.5793, 0.9431], ["O", 0.173, 0.8867, 0.8231], ["O", 0.0519, 0.5071, 0.5752], ["O", 0.811, 0.2312, 0.5358], ["Hf", 0.8157, 0.2169, 0.8175], ["O", 0.2854, 0.5501, 0.9517], ["O", 0.8681, 0.062, 0.7864], ["O", 0.0021, 0.7207, 0.5924], ["Hf", 0.8339, 0.0132, 0.7191], ["Hf", 0.9736, 0.7293, 0.7274], ["Al", 0.7106, 0.4281, 0.6376], ["Hf", 0.9413, 0.3651, 0.9046], ["O", 0.875, 0.389, 0.9721], ["O", 0.2635, 0.1484, 0.7055], ["O", 0.6228, 0.6384, 0.7248], ["O", 0.9173, 0.538, 0.8704], ["O", 0.5006, 0.1712, 0.666], ["O", 0.1349, 0.1184, 0.4922], ["O", 0.0447, 0.9993, 0.8851], ["Hf", 0.434, 0.6719, 0.8834], ["O", 0.5034, 0.7204, 0.9432], ["O", 0.0974, 0.7242, 0.6796], ["O", 0.9288, 0.4298, 0.5025], ["O", 0.0554, 0.2485, 0.5726], ["O", 0.6396, 0.5743, 0.6321], ["O", 0.7957, 0.8183, 0.5148], ["Hf", 0.3294, 0.8748, 0.7845], ["O", 0.4531, 0.4442, 0.6324], ["O", 0.0027, 0.8959, 0.7553], ["O", 0.9484, 0.3508, 0.7995], ["O", 0.5021, 0.1814, 0.9499], ["Al", 0.6012, 0.8765, 0.6134], ["O", 0.6052, 0.8573, 0.6736], ["Hf", 0.1285, 0.2766, 0.8127], ["O", 0.2898, 0.5435, 0.5885], ["Al", 0.2903, 0.4221, 0.6338], ["O", 0.2396, 0.7703, 0.6085], ["O", 0.518, 0.9709, 0.8934], ["O", 0.6961, 0.3055, 0.6039], ["Al", 0.206, 0.2102, 0.5666], ["O", 0.4433, 0.5014, 0.7683], ["O", 0.0146, 0.2306, 0.8654], ["Hf", 0.2866, 0.7769, 0.6771], ["Hf", 0.8907, 0.858, 0.5677], ["O", 0.711, 0.0834, 0.8541], ["O", 0.4776, 0.2842, 0.7483], ["O", 0.868, 0.4505, 0.6233], ["Hf", 0.863, 0.694, 0.9027], ["O", 0.2777, 0.2844, 0.5218], ["O", 0.6486, 0.8482, 0.7833], ["O", 0.7867, 0.2919, 0.8777], ["O", 0.9863, 0.0723, 0.6928], ["Al", 0.1714, 0.4865, 0.7162], ["Hf", 0.3423, 0.8958, 0.5721], ["Hf", 0.9993, 0.9546, 0.8222], ["O", 0.6418, 0.6427, 0.4872], ["O", 0.4329, 0.841, 0.732], ["Al", 0.3176, 0.2813, 0.7376], ["O", 0.3685, 0.9111, 0.9788], ["Hf", 0.6726, 0.6607, 0.7894], ["Hf", 0.1236, 0.0415, 0.729], ["O", 0.2643, 0.7736, 0.5245], ["O", 0.1784, 0.0667, 0.9735], ["O", 0.1709, 0.3515, 0.7497], ["O", 0.0196, 0.9189, 0.5255]]}, "structure_after_r2scan": {"lattice_angstrom": [[11.229, 0.0, 0.0], [0.0, 11.229, 0.0], [0.0, 0.0, 29.695]], "sites_fractional": [["Ge", 0.0277, 0.9995, 0.4763], ["Ge", 0.2282, 0.2279, 0.4698], ["Ge", 0.0108, 0.5065, 0.4635], ["Ge", 0.227, 0.7264, 0.4669], ["Ge", 0.5101, 0.0098, 0.4749], ["Ge", 0.7308, 0.2111, 0.4821], ["Ge", 0.5301, 0.5234, 0.4783], ["Ge", 0.7337, 0.7439, 0.4665], ["Ge", 0.3761, 0.1221, 0.4259], ["Ge", 0.3789, 0.6128, 0.4272], ["Ge", 0.8726, 0.1099, 0.4313], ["Ge", 0.8738, 0.6286, 0.4222], ["Si", 0.1289, 0.3705, 0.4219], ["Si", 0.1291, 0.8762, 0.4227], ["Si", 0.633, 0.37, 0.4338], ["Si", 0.6208, 0.8807, 0.4237], ["Si", 0.2537, 0.9994, 0.3779], ["Si", 0.2511, 0.4964, 0.3778], ["Si", 0.7493, 0.998, 0.3787], ["Si", 0.7476, 0.4942, 0.3804], ["Ge", 0.9939, 0.2449, 0.3801], ["Ge", 0.002, 0.7535, 0.3768], ["Ge", 0.5041, 0.2549, 0.3812], ["Ge", 0.4972, 0.7505, 0.379], ["Ge", 0.1264, 0.1236, 0.3309], ["Ge", 0.3736, 0.3764, 0.3309], ["Ge", 0.1264, 0.6236, 0.3309], ["Ge", 0.3736, 0.8764, 0.3309], ["Ge", 0.6264, 0.1236, 0.3309], ["Ge", 0.8736, 0.3764, 0.3309], ["Ge", 0.6264, 0.6236, 0.3309], ["Ge", 0.8736, 0.8764, 0.3309], ["Ge", 0.0014, 0.9986, 0.2826], ["Ge", 0.2486, 0.2514, 0.2826], ["Ge", 0.0014, 0.4986, 0.2826], ["Ge", 0.2486, 0.7514, 0.2826], ["Ge", 0.5014, 0.9986, 0.2826], ["Ge", 0.7486, 0.2514, 0.2826], ["Ge", 0.5014, 0.4986, 0.2826], ["Ge", 0.7486, 0.7514, 0.2826], ["Ge", 0.3736, 0.1236, 0.2353], ["Ge", 0.3736, 0.6236, 0.2353], ["Ge", 0.8736, 0.1236, 0.2353], ["Ge", 0.8736, 0.6236, 0.2353], ["Si", 0.1264, 0.3764, 0.2353], ["Si", 0.1264, 0.8764, 0.2353], ["Si", 0.6264, 0.3764, 0.2353], ["Si", 0.6264, 0.8764, 0.2353], ["Si", 0.2486, 0.9986, 0.1891], ["Si", 0.2486, 0.4986, 0.1891], ["Si", 0.7486, 0.9986, 0.1891], ["Si", 0.7486, 0.4986, 0.1891], ["Ge", 0.0014, 0.2514, 0.1891], ["Ge", 0.0014, 0.7514, 0.1891], ["Ge", 0.5014, 0.2514, 0.1891], ["Ge", 0.5014, 0.7514, 0.1891], ["Ge", 0.1264, 0.1236, 0.1418], ["Ge", 0.3736, 0.3764, 0.1418], ["Ge", 0.1264, 0.6236, 0.1418], ["Ge", 0.3736, 0.8764, 0.1418], ["Ge", 0.6264, 0.1236, 0.1418], ["Ge", 0.8736, 0.3764, 0.1418], ["Ge", 0.6264, 0.6236, 0.1418], ["Ge", 0.8736, 0.8764, 0.1418], ["Ge", 0.0017, 0.9987, 0.0932], ["Ge", 0.241, 0.258, 0.0932], ["Ge", 0.9961, 0.5104, 0.0909], ["Ge", 0.2453, 0.7481, 0.0935], ["Ge", 0.5034, 0.9972, 0.0941], ["Ge", 0.744, 0.2546, 0.0925], ["Ge", 0.5058, 0.5002, 0.0921], ["Ge", 0.7484, 0.7517, 0.0902], ["Ge", 0.367, 0.1195, 0.0527], ["Ge", 0.3745, 0.6261, 0.0455], ["Ge", 0.8669, 0.1206, 0.0471], ["Ge", 0.8509, 0.6103, 0.0392], ["Si", 0.1283, 0.3937, 0.0425], ["Si", 0.1212, 0.8685, 0.0456], ["Si", 0.6257, 0.3787, 0.0409], ["Si", 0.6283, 0.8864, 0.0415], ["Si", 0.2539, 0.9909, 0.0078], ["Si", 0.2938, 0.4779, 0.9966], ["Si", 0.7705, 0.9895, 0.9942], ["Si", 0.7322, 0.4448, 0.9744], ["Ge", 0.9749, 0.2741, 0.006], ["Ge", 0.969, 0.7671, 0.9976], ["Ge", 0.4777, 0.2485, 0.0035], ["Ge", 0.4753, 0.7771, 0.998], ["O", 0.2941, 0.2229, 0.7975], ["O", 0.6273, 0.0296, 0.7344], ["O", 0.5531, 0.701, 0.8491], ["Hf", 0.9812, 0.5657, 0.6358], ["O", 0.1462, 0.4336, 0.829], ["Hf", 0.6387, 0.1864, 0.9117], ["O", 0.3364, 0.9245, 0.6459], ["O", 0.3958, 0.4751, 0.8531], ["O", 0.1244, 0.47, 0.6564], ["O", 0.6593, 0.3487, 0.9437], ["Hf", 0.1473, 0.6445, 0.5627], ["O", 0.4266, 0.9406, 0.5172], ["O", 0.4751, 0.7727, 0.5894], ["O", 0.0091, 0.5311, 0.7375], ["O", 0.9949, 0.2168, 0.9503], ["O", 0.4838, 0.5147, 0.5348], ["O", 0.231, 0.2457, 0.878], ["Hf", 0.2353, 0.4272, 0.8937], ["O", 0.3949, 0.639, 0.6656], ["Hf", 0.7, 0.7001, 0.6689], ["Hf", 0.9227, 0.353, 0.562], ["O", 0.2334, 0.6026, 0.7357], ["Hf", 0.3699, 0.1292, 0.8493], ["Hf", 0.7069, 0.1234, 0.6008], ["O", 0.8081, 0.8253, 0.7066], ["O", 0.6422, 0.4817, 0.813], ["O", 0.2895, 0.7964, 0.8986], ["O", 0.204, 0.8831, 0.7262], ["Al", 0.5588, 0.8871, 0.7312], ["Hf", 0.3295, 0.1066, 0.6449], ["O", 0.7283, 0.788, 0.6091], ["O", 0.8303, 0.6389, 0.7826], ["O", 0.2614, 0.056, 0.5801], ["O", 0.8549, 0.6209, 0.68], ["O", 0.6283, 0.3838, 0.6901], ["Hf", 0.4721, 0.4937, 0.6975], ["O", 0.0018, 0.7238, 0.9367], ["O", 0.0864, 0.0885, 0.7897], ["O", 0.2762, 0.0356, 0.8955], ["O", 0.7403, 0.1249, 0.6707], ["O", 0.3433, 0.7139, 0.8168], ["Hf", 0.6009, 0.205, 0.7103], ["O", 0.225, 0.6005, 0.8732], ["O", 0.3549, 0.3482, 0.9912], ["O", 0.6152, 0.1108, 0.5009], ["O", 0.7239, 0.0706, 0.9531], ["O", 0.1155, 0.6163, 0.492], ["Hf", 0.4528, 0.5819, 0.5945], ["Hf", 0.1157, 0.12, 0.9126], ["O", 0.735, 0.8109, 0.8877], ["O", 0.0841, 0.4279, 0.9232], ["Hf", 0.9587, 0.5177, 0.8031], ["O", 0.3047, 0.397, 0.696], ["O", 0.6656, 0.2576, 0.7779], ["Hf", 0.2687, 0.5611, 0.7995], ["O", 0.4012, 0.9956, 0.8063], ["O", 0.8385, 0.0096, 0.5908], ["O", 0.8626, 0.8828, 0.9799], ["Hf", 0.1218, 0.7462, 0.8693], ["O", 0.5729, 0.0108, 0.5973], ["O", 0.2562, 0.2603, 0.6168], ["Hf", 0.5147, 0.3685, 0.806], ["Al", 0.3649, 0.9219, 0.9183], ["O", 0.51, 0.2368, 0.8572], ["Hf", 0.6234, 0.9, 0.8515], ["O", 0.0881, 0.6472, 0.8093], ["O", 0.9458, 0.7847, 0.8532], ["O", 0.7546, 0.5686, 0.9453], ["O", 0.1532, 0.875, 0.8232], ["O", 0.0376, 0.5007, 0.5744], ["O", 0.7964, 0.2304, 0.5363], ["Hf", 0.7941, 0.2047, 0.8161], ["O", 0.3126, 0.5294, 0.9452], ["O", 0.8516, 0.053, 0.7847], ["O", 0.9877, 0.7137, 0.5915], ["Hf", 0.813, 0.001, 0.7178], ["Hf", 0.9562, 0.7157, 0.7279], ["Al", 0.6935, 0.4172, 0.636], ["Hf", 0.9282, 0.3564, 0.9064], ["O", 0.8703, 0.3827, 0.9753], ["O", 0.2449, 0.135, 0.7053], ["O", 0.6043, 0.626, 0.7245], ["O", 0.902, 0.527, 0.8709], ["O", 0.4808, 0.1606, 0.6657], ["O", 0.1287, 0.1153, 0.4931], ["O", 0.0247, 0.9959, 0.8838], ["Hf", 0.4089, 0.6567, 0.8863], ["O", 0.4876, 0.7305, 0.9417], ["O", 0.0773, 0.7118, 0.6793], ["O", 0.9249, 0.4219, 0.5007], ["O", 0.0442, 0.2398, 0.5714], ["O", 0.6222, 0.5629, 0.6313], ["O", 0.7832, 0.8142, 0.5154], ["Hf", 0.3089, 0.8629, 0.7835], ["O", 0.435, 0.4331, 0.6322], ["O", 0.986, 0.8829, 0.7552], ["O", 0.9291, 0.3342, 0.7984], ["O", 0.493, 0.1774, 0.9507], ["Al", 0.5881, 0.8651, 0.6136], ["O", 0.5896, 0.8455, 0.674], ["Hf", 0.1112, 0.2635, 0.8108], ["O", 0.2731, 0.5339, 0.5882], ["Al", 0.2718, 0.4119, 0.633], ["O", 0.2255, 0.7611, 0.6078], ["O", 0.4951, 0.9657, 0.8904], ["O", 0.6671, 0.2931, 0.6047], ["Al", 0.194, 0.1992, 0.5649], ["O", 0.4241, 0.4939, 0.7674], ["O", 0.008, 0.2296, 0.867], ["Hf", 0.2693, 0.7653, 0.6759], ["Hf", 0.8787, 0.8528, 0.5674], ["O", 0.6958, 0.0686, 0.854], ["O", 0.459, 0.2786, 0.745], ["O", 0.8497, 0.4404, 0.6207], ["Hf", 0.8468, 0.6824, 0.9037], ["O", 0.2703, 0.2786, 0.5226], ["O", 0.6294, 0.8356, 0.7841], ["O", 0.778, 0.2777, 0.8772], ["O", 0.966, 0.0568, 0.6915], ["Al", 0.1513, 0.473, 0.7152], ["Hf", 0.3334, 0.8867, 0.5712], ["Hf", 0.9812, 0.943, 0.8218], ["O", 0.6369, 0.6353, 0.4885], ["O", 0.4158, 0.8255, 0.7324], ["Al", 0.2982, 0.2693, 0.7363], ["O", 0.3587, 0.9096, 0.9792], ["Hf", 0.6488, 0.6457, 0.7896], ["Hf", 0.1032, 0.0277, 0.7275], ["O", 0.2552, 0.7663, 0.5247], ["O", 0.1706, 0.0659, 0.9742], ["O", 0.1501, 0.3362, 0.7481], ["O", 0.0076, 0.9154, 0.5256]]}, "definitions": "The barrier for holes is the channel's valence edge less the insulator's, and that for electrons is the insulator's conduction edge less the channel's. By our own rule, the glass's valence edge passes over one filled level for every 20 anions, which in oxides usually puts it 0.2 to 0.7 eV under the highest, and with nitrogen can put it further. Its conduction edge passes over up to as many empty levels that are spread over fewer than ten atoms.", "run_times": ["r²SCAN and HSE06 on the channel's crystal in our DFT code (8 atoms): 227 s on 16 vCPUs (AMD EPYC).", "melt, quench and vibrations of the glass with PET-MAD, 6 runs (116 atoms): 1,861 to 2,797 s each on 4 vCPUs (AMD EPYC).", "r²SCAN relaxation of the glass in our DFT code, 6 runs (116 atoms): 190 to 754 s each on 16 vCPUs (AMD EPYC, Intel Xeon).", "levels of the glass in our DFT code, once with HSE06 and twice with dielectric-dependent PBE0, 6 runs (116 atoms): 586 to 992 s each on 16 vCPUs (AMD EPYC, Intel Xeon).", "melt and quench of the insulator on the channel with PET-MAD, 10 runs (220 atoms): 720 to 1,123 s each on 16 vCPUs (AMD EPYC, Intel Xeon).", "r²SCAN relaxation of the stack in our DFT code, 10 runs (220 atoms): 225 to 613 s each on 16 vCPUs (Intel Xeon)."]}